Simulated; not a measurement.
{"formula": "Ta2Mo", "space_group": "Cmcm", "property": "orbital make-up of the electronic states", "method": {"name": "r²SCAN, with Löwdin's projections of the states", "program": "our DFT code", "known_error": "In our tests on 61 crystals, our DFT code and VASP agreed within 0.05 eV on a centre and 1 point on a share nine times in ten, but another choice of orbitals often changes a share by 10 to 60% of itself, and typically moves a centre by 0.1 eV, or by 0.3 for an early metal's d and 0.7 for a metal's p."}, "notes": ["Our DFT code projects the states on free atoms' orbitals, made orthogonal by Löwdin's method, and our own script averages over energy, so counts and shares are approximate.", "A shell's centre is the mean energy of the middle 80% of its filled states, over all its element's atoms, and its marks are the means around their 10% and 90% points. Its count includes its share of the bonds, so a formally empty shell has one too.", "Energies are from the Fermi level, and states are counted down to −17 eV. A shell may have gaps between its marks, so its centre is a mean and needn't be a level. Weight in a distant band can pull a mark far out, and the centre too.", "Densities of states are of both spins, and are converged to about 5%, except beside narrow peaks and in dips. Those at the Fermi level are averaged over about 0.1 eV, so beside a steep edge they take in its tail.", "The rest of the states lies in shells that aren't named, such as most elements' outer s, or in no orbital, as between the atoms. Most metals' empty p shells aren't projected on, so their neighbours' counts and shares take in part of that weight.", "These states are calculated without spin–orbit coupling, which would split Ta 5d."], "caution": "The crystal's structure or ground state is in some doubt; see the notes after the results.", "values": {"filled_shells": {"Ta 5d": {"electrons_per_atom": 3.9, "centre_eV": -1.96, "lower_mark_eV": -3.9, "upper_mark_eV": -0.5}, "Mo 4d": {"electrons_per_atom": 5.4, "centre_eV": -1.96, "lower_mark_eV": -3.9, "upper_mark_eV": -0.5}}, "states_at_the_fermi_level_per_eV_per_atom": 0.76, "mean_states_per_eV_per_atom_in_ranges_from_the_fermi_level": {"−1.5 to 0 eV": 1.29, "−0.3 to 0 eV": 0.88, "0 to 0.3 eV": 0.71, "0 to 1.5 eV": 0.46}, "shares_at_the_fermi_level_percent": {"Ta 5d": 58, "Mo 4d": 25, "the rest": 16}, "states_at_the_fermi_level_per_eV_per_atom_of_its_element": {"Ta 5d": 0.66, "Mo 4d": 0.58}}, "structure": {"cell": {"a": 3.239, "b": 13.642, "c": 4.648}, "sites": [["Ta", "4c", 0, 0.0797, 0.25], ["Ta", "4c", 0, 0.7569, 0.25], ["Mo", "4c", 0, 0.416, 0.25]], "relaxed_in": "r²SCAN", "starting_structure": "a calculated one from the Alexandria database"}, "ground_state": {"method": "r²SCAN", "program": "our DFT code", "energy_above_hull_meV_per_atom": 5, "magnetic_order": "none"}, "notes_on_the_results": {"notes": ["Within 1.5 eV of the Fermi level the density of states, per eV and atom and averaged over about 0.1 eV, is highest (1.67) at −0.70 eV. It stays above half of that from −2.18 to −0.12 eV, which reaches beyond those 1.5 eV. Within 1.5 eV of the Fermi level it is lowest (0.31) at +0.95 eV.", "The remaining notes are on the crystal's structure and ground state.", "The crystal lies 5 meV per atom above another structure of this formula, one from Alexandria in space group I4/mmm."]}, "run_times": {"this_property": ["Our DFT code, r²SCAN single point with density of states (6 atoms, 968 k-points, 6,174-point k-mesh for the density of states): 32 s on 16 vCPUs (AMD EPYC)."]}}